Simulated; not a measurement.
{"formula": "Yb3H8", "space_group": "P-31m", "property": "plasma frequency and Fermi velocity", "method": {"name": "r²SCAN", "program": "The DFT code and BoltzTraP2 26.3.1", "known_error": "In our tests on 28 metals, its plasma frequencies missed the measured ones by 13% in the median and were mostly too high, most of all in the magnets Fe and FeSn, at 1.7 and 2.6 times the measured."}, "notes": ["BoltzTraP2 interpolated the bands from 1081 irreducible k-points. The sums over the Fermi surface are at 300 K, without spin–orbit coupling, averaged over magnetic domains. The plasma frequency is Drude's, unscreened. All electrons are taken to have one mean free path λ, which isn't calculated. Correlations that make electrons heavier are left out.", "These are the figures of the magnetic order that is given, and can change much with that order.", "The remaining notes are on the crystal's structure and ground state.", "The measured crystal that matches it was made under high pressure, and may be only metastable at normal pressure.", "r²SCAN binds trivalent Yb too weakly, by about 0.6 eV for each Yb atom beyond its usual error, and divalent YbCl₂ by 0.4, in our tests against measurement. It also puts Yb's filled 4f levels too high, which narrows the gap of a compound of divalent Yb or closes it.", "r²SCAN can give a metal moments that are too large, or that the real one lacks, and can choose the wrong order."], "caution": "The crystal's structure or ground state is in some doubt; see the notes after the results.", "values": {"plasma_frequency_eV": 0.36, "rms_fermi_velocity_1e5_m_per_s": 0.18, "resistivity_times_mean_free_path_1e-16_ohm_m2": 89.0, "lowest_plasma_frequency_eV": 0.3, "highest_plasma_frequency_eV": 0.39, "resistivity_times_mean_free_path_along_best_axis_1e-16_ohm_m2": 85.2, "resistivity_times_mean_free_path_along_worst_axis_1e-16_ohm_m2": 97.9, "spin_polarisation_of_current_percent": 0}, "structure": {"cell": {"a": 6.291, "c": 9.006}, "sites": [["Yb", "1a", 0, 0, 0], ["Yb", "2c", "1/3", "2/3", 0], ["Yb", "6k", 0.3178, 0, 0.3233], ["H", "2e", 0, 0, 0.3756], ["H", "4h", "1/3", "2/3", 0.2552], ["H", "6k", 0.2521, 0, 0.8169], ["H", "6k", 0.3488, 0, 0.5742], ["H", "6k", 0.3506, 0, 0.0794]], "relaxed_in": "r²SCAN", "starting_structure": "a measured one, of the deuterated compound, from the Crystallography Open Database"}, "ground_state": {"method": "r²SCAN", "program": "dft", "energy_above_hull_meV_per_atom": 22, "magnetic_order": "ferrimagnetic", "kind_of_order_is_decided_in_this_method": false}, "notes_on_the_results": {"notes": ["The plasma frequency is 0.39 eV in the ab plane and 0.30 along c, with a root mean square of 0.36.", "The resistivity times λ is 85.2 × 10⁻¹⁶ Ω m² in the ab plane and 97.9 along c, with a harmonic mean of 89.0.", "The mean plasma frequency is 0.26 eV for the majority spin and 0.26 eV for the minority spin, which add in squares. In these sums the two spins have 0.64 and 0.80 states per eV and atom, with root-mean-square velocities of 0.19 and 0.17 × 10⁵ m/s. With one relaxation time, the current's spin polarisation is 0%.", "The remaining notes are on the crystal's structure and ground state.", "The magnetic order is undecided, since the lowest states are too close to rank with confidence.", "In its magnetic order, a distortion shifts atoms by up to 0.01 Å, which is averaged out in the structure that is given."]}, "run_times": {"this_property": ["r²SCAN single point with band energies, 12 runs (33 atoms, 384 k-points, spin-polarised): from 4.4 min (bands at 199 k-points) to 5.8 min (bands at 160 k-points) on 16 vCPUs (AMD EPYC), summing to 59 min.", "BoltzTraP2, band interpolation and Boltzmann transport, 3 runs (33 atoms, 13 bands): from 6 s (146 irreducible k-points) to 9 s (1,081 irreducible k-points) on 4 vCPUs (AMD EPYC), summing to 21 s.", "Together these used 16 vCPU-hours."]}}